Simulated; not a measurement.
{"formula": "TlSr2YCu2O7", "space_group": "P4/mmm", "property": "magnetic ordering temperature, exchange couplings and magnons", "method": {"name": "r²SCAN linear response, with a classical Monte Carlo", "program": "The DFT code and UppASD 6.0.2"}, "notes": ["The spins are turned slightly, with all the electrons free to relax, and the energy is mapped on E = −Σ J e·e over pairs of unit vectors, so a positive J favours parallel spins.", "The magnons are from linear spin-wave theory without anisotropy.", "The response leaves out the U with which the crystal was relaxed.", "The Curie–Weiss temperature is much rougher than an ordering temperature, and can have the wrong sign where couplings compete.", "A coupling's neighbours are the number of such pairs that an atom of its first site has, on average.", "With the same couplings, quantum spins S would have mean-field and Curie–Weiss temperatures (S + 1)/S times as large as these classical ones.", "The values leave out spin–orbit coupling.", "The remaining notes are on the crystal's structure and ground state.", "In our tests on ten oxides and oxychlorides of divalent Cu, the gap in r²SCAN with a U missed measured ones by 0.4 eV on average, and was from 1.0 too narrow to 0.4 too wide.", "r²SCAN+U can choose the wrong magnetic order, or give one to a crystal that really has none.", "Where Cu is beyond divalent, the gap and the moments can be false: r²SCAN with a U gave both to LaCuO₃, whose films are paramagnetic metals (Wang et al., arXiv:2504.07369, 2025)."], "caution": "Some of these results are doubtful; see the notes after them.", "values": {"neel_temperature_K": 241, "mean_field_temperature_K": 407, "curie_weiss_temperature_K": -340, "model_keeps_the_order": true, "magnon_bandwidth_meV": 463, "fastest_magnon_speed_km_per_s": 150, "slowest_magnon_speed_km_per_s": 18, "mean_spins_with_what_they_induce_μB": {"Cu": 0.63}, "chief_couplings": [{"pair": "Cu–Cu", "distance_Å": 3.29, "neighbours": 1, "spins": "opposed", "J_meV": -2.6}, {"pair": "Cu–Cu", "distance_Å": 3.8, "neighbours": 4, "spins": "opposed", "J_meV": -20.5}, {"pair": "Cu–Cu", "distance_Å": 5.03, "neighbours": 4, "spins": "parallel", "J_meV": 0.5}, {"pair": "Cu–Cu", "distance_Å": 5.37, "neighbours": 4, "spins": "parallel", "J_meV": 5.8}, {"pair": "Cu–Cu", "distance_Å": 7.6, "neighbours": 4, "spins": "parallel", "J_meV": -5.1}, {"pair": "Cu–Cu", "distance_Å": 8.49, "neighbours": 8, "spins": "opposed", "J_meV": -1.3}, {"pair": "Cu–Cu", "distance_Å": 8.7, "neighbours": 1, "spins": "opposed", "J_meV": -0.24}, {"pair": "Cu–Cu", "distance_Å": 10.74, "neighbours": 4, "spins": "parallel", "J_meV": 1.9}]}, "structure": {"cell": {"a": 3.798, "c": 11.995}, "sites": [["Tl", "1a", 0, 0, 0], ["Sr", "2h", 0.5, 0.5, 0.2079], ["Y", "1d", 0.5, 0.5, 0.5], ["Cu", "2g", 0, 0, 0.3628], ["O", "1c", 0.5, 0.5, 0], ["O", "2g", 0, 0, 0.1725], ["O", "4i", 0, 0.5, 0.3796]], "relaxed_in": "r²SCAN+U (U = 3 eV on Cu)", "starting_structure": "a calculated one from the Materials Project"}, "ground_state": {"method": "r²SCAN+U", "program": "dft", "energy_above_hull_meV_per_atom": 0, "magnetic_order": "antiferromagnetic"}, "notes_on_the_results": {"notes": ["In this calculation it is an insulator.", "All of one atom's couplings add up to: Cu +105 meV. In such a sum each counts as positive where it favours this order. The model fades them out between 7 and 14 Å, and each sum is of the faded ones, though the chief couplings are given whole. In the model, parallel spins lie 96 meV per spin above this order, with the structure held.", "In the model this order is stable against every small turn, so no spiral, canting or other order lies lower.", "In one direction its order has next to no stiffness, since its layers or chains are hardly coupled or since couplings cancel, and a lone layer or chain of such spins never quite orders. So the Monte Carlo's figure is only an estimate: the temperature at which the order spreads across the finite sample that was simulated, or across one of its layers. Whether and where the real crystal orders would depend on its anisotropy and on quantum fluctuations, which are left out.", "The response is on a k-mesh of 72 points, with a smearing of 0.05 eV.", "On Cu, r²SCAN's magnons are probably too high, as Sr₂CuO₂Cl₂'s are by nearly half."]}, "run_times": {"this_property": ["r²SCAN single point (26 atoms, 75 k-points, spin-polarised, light settings): 13 s on 16 vCPUs (AMD EPYC).", "r²SCAN single point with exchange couplings (26 atoms, 72 k-points, spin-polarised): 6.5 min on 16 vCPUs (Intel Xeon).", "UppASD, classical Heisenberg Monte Carlo temperature scan with the model's ground state and spin waves (4 spins and 248 couplings per cell, supercells of some thousands of spins): 5.0 min on 2 vCPUs (AMD EPYC).", "Together these used 1.9 vCPU-hours."]}}